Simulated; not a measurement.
{"formula": "ZnIn2SnO6", "space_group": "R3", "property": "band gap under pressure", "method": {"name": "r²SCAN, from cells of slightly less and more volume with the shape and atoms relaxed, at 0 K", "program": "dft", "known_error": "In our tests of r²SCAN on nine mostly stiff crystals without moments, the gap's dE/d ln V was on average 1.0 eV from the measured one and its dE/dP 7 meV per GPa, though a soft crystal's error per GPa can be many times that."}, "notes": ["The slopes leave out spin–orbit coupling, which can change them.", "The remaining notes are on the crystal's structure and ground state.", "The gap of an oxide of Zn, Cd, In or tetravalent Sn in r²SCAN is often half the real one."], "values": {"gap_slope_with_pressure_meV_per_GPa": 25.1, "gap_slope_with_log_volume_eV": -4.09, "least_direct_gap_slope_with_log_volume_eV": -3.92, "hydrostatic_bulk_modulus_GPa": 163}, "structure": {"cell": {"a": 5.398, "c": 14.326}, "sites": [["Zn", "3a", 0, 0, 0], ["In", "3a", 0, 0, 0.2199], ["In", "3a", 0, 0, 0.7235], ["Sn", "3a", 0, 0, 0.5121], ["O", "9b", 0.012, 0.7118, 0.6112], ["O", "9b", 0.0198, 0.3137, 0.1135]], "relaxed_in": "r²SCAN", "starting_structure": "a calculated one from the Alexandria database"}, "ground_state": {"method": "r²SCAN", "program": "dft", "energy_above_hull_meV_per_atom": 40, "band_gap_eV": 1.89, "band_gap_with_spin_orbit_eV": 1.89, "magnetic_order": "none"}, "notes_on_the_results": {"notes": ["With 2% less and more volume (steps of 0.02 in ln V), and the shape and atoms relaxed, the pressure changes by +3.43 and −3.08 GPa, which is a bulk modulus of 163 GPa. Each 1% of volume changes a by 0.25% and c by 0.50%.", "The r²SCAN gap changes by +82 meV when squeezed and by −82 meV when stretched, so dE/d ln V is −4.09 eV and dE/dP is 25.1 meV per GPa.", "The least direct gap changes by +77 meV when squeezed and by −79 meV when stretched, so its dE/d ln V is −3.92 eV and its dE/dP is 24.1 meV per GPa."]}, "run_times": {"this_property": ["r²SCAN relaxation in a fixed cell, 3 runs (10 atoms, 7×7×7 k-mesh): from 17 s (3 steps) to 26 s (5 steps) on 4 vCPUs, summing to 67 s.", "r²SCAN relaxation in a fixed cell, 2 runs (10 atoms, 7×7×7 k-mesh, 5 steps): 12 to 14 s each on 16 vCPUs (AMD EPYC).", "r²SCAN single point with band energies, 3 runs (10 atoms, 98 k-points): from 12 s (bands at 52 k-points) to 13 s (bands at 54 k-points) on 4 vCPUs (AMD EPYC), summing to 38 s.", "Together these used 14 vCPU-minutes."]}}